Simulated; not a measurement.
{"formula": "Cr4OF11", "space_group": "P1", "property": "band gap and magnetic moments under pressure", "method": {"name": "r²SCAN+U (U = 1 eV on Cr), from cells of slightly less and more volume with the shape and atoms relaxed, at 0 K", "program": "dft", "known_error": "In our tests of r²SCAN on nine mostly stiff crystals without moments, the gap's dE/d ln V was on average 1.0 eV from the measured one and its dE/dP 7 meV per GPa, though a soft crystal's error per GPa can be many times that, and those tests say nothing of a magnet's slopes."}, "notes": ["The remaining notes are on the crystal's structure and ground state.", "In our tests on five chlorides and bromides, the gap in r²SCAN with a U was up to 1.5 eV too narrow. We have tested no fluoride, whose gap may be several eV too narrow.", "r²SCAN+U can choose the wrong magnetic order, or give one to a crystal that really has none."], "caution": "Some of these results are doubtful; see the notes after them.", "structure": {"cell": {"a": 4.883, "b": 5.219, "c": 7.2, "alpha": 84.87, "beta": 90.08, "gamma": 89.17}, "sites": [["Cr", "1a", 0, 0, 0], ["Cr", "1a", 0.0088, 0.9868, 0.5024], ["Cr", "1a", 0.5084, 0.4866, 0.5024], ["Cr", "1a", 0.5254, 0.4747, 0.0004], ["O", "1a", 0.8239, 0.2988, 0.9364], ["F", "1a", 0.1407, 0.9884, 0.752], ["F", "1a", 0.1892, 0.3053, 0.437], ["F", "1a", 0.2029, 0.6772, 0.0607], ["F", "1a", 0.3241, 0.1704, 0.0697], ["F", "1a", 0.329, 0.8067, 0.4337], ["F", "1a", 0.3792, 0.4891, 0.7527], ["F", "1a", 0.6419, 0.4821, 0.2527], ["F", "1a", 0.6882, 0.1665, 0.5719], ["F", "1a", 0.698, 0.7987, 0.9368], ["F", "1a", 0.8278, 0.6684, 0.5668], ["F", "1a", 0.8755, 0.9841, 0.2521]], "relaxed_in": "r²SCAN+U (U = 1 eV on Cr)", "starting_structure": "a calculated one from the Alexandria database"}, "values": {"gap_slope_with_pressure_meV_per_GPa": -1.1, "gap_slope_with_log_volume_eV": 0.05, "least_direct_gap_slope_with_log_volume_eV": null, "log_moment_slope_with_log_volume": 0.06, "hydrostatic_bulk_modulus_GPa": 46.1}, "ground_state": {"method": "r²SCAN+U", "program": "dft", "energy_above_hull_meV_per_atom": 30, "band_gap_eV": 0.93, "magnetic_order": "ferromagnetic", "kind_of_order_is_decided_in_this_method": false}, "notes_on_the_results": {"notes": ["With 2% less and more volume (steps of 0.02 in ln V), and the shape and atoms relaxed, in the same magnetic order, the pressure changes by +0.98 and −0.86 GPa, which is a bulk modulus of 46.1 GPa. Each 1% of volume changes a by 0.49%, b by 0.15% and c by 0.32%, and the angles too.", "The r²SCAN+U gap changes by −2 meV when squeezed and by 0 meV when stretched, so dE/d ln V is 0.05 eV and dE/dP is −1.1 meV per GPa. The two sides differ, so that slope is rough.", "The least direct gap is given no slope, since the cell folds the bands of a smaller one.", "The integral of the spin density's size, which is 0.76 μB per atom, changes by −0.12% when squeezed and by +0.11% when stretched, so d ln m/d ln V is 0.06. The net moment doesn't change.", "A slope of under 1 eV in the volume is within the method's error, so even its sign is unsure.", "The remaining notes are on the crystal's structure and ground state.", "The magnetic order is undecided, since the runs disagree on how the lowest states rank."]}, "run_times": {"this_property": ["r²SCAN+U relaxation in a fixed cell, 9 runs (16 atoms, 210 k-points, spin-polarised): from 75 s (1 step) to 3.7 min (4 steps) on 16 vCPUs (Intel Xeon), summing to 19 min.", "r²SCAN+U single point with band energies, 3 runs (16 atoms, 210 k-points, spin-polarised): from 46 s (bands at 74 k-points) to 76 s (bands at 80 k-points) on 16 vCPUs (Intel Xeon), summing to 3.2 min.", "Together these used 6.0 vCPU-hours."]}}